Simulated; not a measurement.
{"formula": "Ni2VO3(PO4)", "space_group": "Cm", "property": "relaxed structure and formation energy", "method": {"name": "r²SCAN+U (U = 2.4 eV on Ni and 1 eV on V)", "program": "dft", "known_error": "On oxides and halides with a U in our tests, it missed measured formation enthalpies by 0.03 eV per atom and volumes by 1% on average. Its competing phases and elements may have used any of our builds. Put on one zero, their energies agreed within 0.13 meV per atom in nine of ten, but about one magnetic run in fifty ended in another state."}, "notes": ["A learned potential took the relaxation's first steps, and DFT finished it. No distortion of lower symmetry was looked for, except any that an order of spins or orbitals brings, so the crystal may be unstable against one.", "The hull is built from a list of measured and predicted phases of these elements, in the same method. Most of those were relaxed by a learned potential and then loosely by DFT, which in a few left the potential's cell as it was.", "The energies of the metals with a U, and of O₂, F₂ and Cl₂, each have a shift that is fitted to measured formation enthalpies.", "A label such as O1 counts that element's sites, in the structure's order.", "The formation energy is relative to Ni's fitted energy, V's fitted energy, black P (measured enthalpies usually start from red P or else from white P, which lies higher) and O₂'s fitted energy.", "Our list of phases has no other structure of this formula, so none was compared.", "Its gap is called direct or indirect in the zone of the magnetic cell, which is twice as large as the crystal's primitive cell and folds its bands.", "In our tests on oxides of divalent Mn or Ni, the gap in r²SCAN with a U was mostly too narrow, by up to 1.8 eV.", "r²SCAN+U can choose the wrong magnetic order, or give one to a crystal that really has none."], "structure": {"cell": {"a": 6.29, "b": 8.38, "c": 4.728, "beta": 102.01}, "sites": [["Ni", "4b", 0, 0.1858, 0], ["V", "2a", 0.2584, 0, 0.5961], ["P", "2a", 0.7313, 0, 0.4045], ["O", "2a", 0.1291, 0, 0.2392], ["O", "2a", 0.5309, 0, 0.5425], ["O", "2a", 0.9213, 0, 0.6756], ["O", "4b", 0.2335, 0.3485, 0.2237], ["O", "4b", 0.2624, 0.1729, 0.7867]], "relaxed_in": "r²SCAN+U (U = 2.4 eV on Ni and 1 eV on V)", "before_relaxation": {"source": "a calculated one from the Open Quantum Materials Database", "space_group": "Cm", "cell": {"a": 6.242, "b": 8.37, "c": 4.717, "beta": 101.85}, "sites": [["Ni", "4b", 0, 0.1874, 0], ["V", "2a", 0.2506, 0, 0.5963], ["P", "2a", 0.7294, 0, 0.4019], ["O", "2a", 0.1276, 0, 0.2321], ["O", "2a", 0.5305, 0, 0.5472], ["O", "2a", 0.9236, 0, 0.6738], ["O", "4b", 0.2321, 0.3473, 0.2214], ["O", "4b", 0.2619, 0.1768, 0.7864]]}}, "values": {"formation_energy_eV_per_atom": -2.024, "energy_above_hull_meV_per_atom": 20, "band_gap_eV": 2.6, "gap_is_direct": false, "least_direct_gap_eV": 2.73, "density_g_per_cm3": 4.24, "volume_Å3_per_atom": 11.08, "magnetic_order": "antiferromagnetic", "kind_of_order_is_decided_in_this_method": true, "net_moment_μB_per_formula_unit": 0.0, "dimensions_of_bonding": 3, "is_polar": true, "nearest_neighbours_Å": {"P–O": 1.53, "V–O": 1.7, "Ni–O": 2.0}, "neighbours": {"Ni": "6 O at 2.00 to 2.18 Å", "V": "5 O (4 at 1.70 to 1.78 and 1 at 2.23 Å) [distorted VO₅ trigonal bipyramid]", "P": "4 O (2 at 1.53, 1 at 1.54 and 1 at 1.56 Å)", "O1 and O5": "1 V at 1.70 to 1.71 Å and 2 Ni at 2.00 to 2.11 Å", "O2": "1 P at 1.54 Å and 1 V at 1.78 Å (P–O–V 163°)", "O3": "1 P at 1.56 Å, 2 Ni at 2.17 Å and 1 V at 2.23 Å", "O4": "1 P at 1.53 Å and 2 Ni at 2.12 and 2.18 Å"}, "shortest_distances_of_other_pairs_Å": {"Ni–Ni": 3.11, "Ni–V": 3.16}, "lowest_mixture_of_other_formulas": [{"formula": "Ni3(PO4)2", "space_group": "P2_1/c", "share_of_atoms": 0.473, "formation_energy_eV_per_atom": -1.996, "structure_is_from": "the Materials Project"}, {"formula": "Ni2V2O7", "space_group": "P2_1/c", "share_of_atoms": 0.4, "formation_energy_eV_per_atom": -1.987, "structure_is_from": "the Materials Project"}, {"formula": "VO(PO4)", "space_group": "P4/n", "share_of_atoms": 0.127, "formation_energy_eV_per_atom": -2.397, "structure_is_from": "the Materials Project"}], "energy_above_that_mixture_meV_per_atom": 20}, "notes_on_the_results": {"notes": ["Through its 6 O, Ni shares edges with 3 Ni and 1 V, and corners with 2 V and 3 P. Through its 5 O, V shares edges with 2 Ni, and corners with 4 Ni and 2 P. Through its 4 O, P shares corners with 6 Ni and 2 V.", "Occupations of the d shells' natural orbitals, out of 1 for each spin, with U = 2.4 eV on Ni and 1 eV on V: Ni, majority 1.00 × 3, 0.99 × 2 and minority 1.00, 0.99 × 2, 0.14, 0.10; V, majority 0.36 × 2, 0.32, 0.29, 0.26 and minority 0.37 × 2, 0.33, 0.28, 0.24."]}, "run_times": {"relaxation_and_ground_state": ["The learned potential PET-OMat, first guess at the structure, which DFT may not use (11 atoms): 9 s on 4 vCPUs (Intel Xeon).", "r²SCAN+U single point, 11 runs: from 12 s (11 atoms, 60 k-points, light settings) to 29 s (22 atoms, 32 k-points, spin-polarised, light settings) on 4 vCPUs (AMD EPYC), summing to 4.0 min.", "r²SCAN+U single point, 3 runs (spin-polarised): from 12 s (22 atoms, 32 k-points, light settings) to 36 s (22 atoms, 162 k-points) on 16 vCPUs (AMD EPYC), summing to 68 s.", "r²SCAN+U relaxation (11 atoms, 80 k-points, spin-polarised, 7 steps): 18 s on 16 vCPUs (AMD EPYC).", "r²SCAN+U single point with band energies, 3 runs (22 atoms, 162 k-points, spin-polarised): from 29 s (bands at 30 k-points) to 64 s (bands at 110 k-points) on 16 vCPUs (AMD EPYC), summing to 2.1 min.", "Together these used 73 vCPU-minutes."]}}